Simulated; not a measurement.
{"formula": "YCu3S3", "space_group": "R-3", "property": "refractive index and optical absorption", "method": {"name": "r²SCAN by independent particles, moved to HSE06's gap, without excitons, local fields, phonons or spin–orbit coupling", "program": "dft", "known_error": "In our tests on 54 crystals with direct gaps over 1.2 eV, it missed the refractive index measured below the gap by 3% on average, while Abbe numbers were about a quarter too high, and absorption near the edge was often only half the measured."}, "notes": ["The onsets share the error of HSE06's gap. In our tests on 80 compounds of Cu or Ag, HSE06 missed the measured gap by 0.35 eV on average, and was usually too narrow.", "The remaining notes are on the crystal's structure and ground state.", "r²SCAN puts Cu's and Ag's filled d levels too high, so such a compound's gap is typically 0.6 to 1.1 eV too narrow, and can close."], "values": {"refractive_index_at_long_wavelengths": 2.81, "electronic_permittivity": 7.91, "refractive_index_at_589_nm": 3.13, "refractive_index_at_589_nm_by_polarisation": {"across c": 3.05, "along c": 3.28}, "birefringence_at_long_wavelengths": 0.139, "birefringence_at_589_nm": 0.237, "abbe_number": null, "onset_of_direct_absorption_at_1_per_μm_eV": 2.69, "onset_above_band_gap_eV": 0.47, "onset_of_direct_absorption_at_10_per_μm_eV": 2.92, "direct_absorption_at_589_nm_per_μm": 0, "efficiency_of_an_ideal_solar_cell_0.5_μm_thick_by_direct_absorption_percent": 7.9}, "structure": {"cell": {"a": 6.658, "c": 19.115}, "sites": [["Y", "6c", 0, 0, 0.1665], ["Cu", "18f", 0.0001, 0.3389, 0.6237], ["S", "18f", -0.0002, 0.334, 0.0824]], "relaxed_in": "r²SCAN", "starting_structure": "a calculated one from the Materials Project"}, "ground_state": {"method": "r²SCAN", "program": "dft", "energy_above_hull_meV_per_atom": 0, "magnetic_order": "none"}, "notes_on_the_results": {"notes": ["Every transition is moved up by 0.78 eV, which makes the least direct gap 2.52 eV, as in HSE06. The band gap in HSE06 is 2.21 eV, and without phonons nothing is absorbed between the two.", "The transition across r²SCAN's least direct gap, at Γ, is weak: its Kane energy 2|p|²/m is 0.77 eV, as a mean over polarisations (1.2 across c and 0.00 along c). That is summed over the 2 transitions within about 0.03 eV of the lowest. The first transition at that point whose mean Kane energy is 1 eV or more lies 0.20 eV higher.", "The polarisations' onsets lie close together: their spread, from where one reaches 1 per μm to where all do, is 0.04 eV.", "Up to 10 eV, the mean ε₂, smoothed, has peaks of 11 at 3.3 eV, 9.4 at 4.5 eV, 6.6 at 7.3 eV and 7.6 at 9.3 eV.", "The mean index rises by 0.3979 from 656 to 486 nm, for an Abbe number of 5.4, which doesn't count, since the crystal absorbs at or near those wavelengths.", "Sunlight (AM1.5G) offers 10.4 mA/cm² above the band gap of 2.21 eV, of which a film 500 nm thick on a mirror, with no reflection at its front, absorbs 4.6 by direct transitions. With only the radiative loss of a perfect absorber with that gap, a film's efficiency would be 7.9%. With so indirect a gap a real film also absorbs with a phonon's help, as silicon does, and could be far more efficient.", "The remaining notes are on the crystal's structure and ground state.", "An estimate puts this formula's other structure higher. It rests on a stored DFT result in the DFT code's r²SCAN+rVV10, shifted by a fit to the scale of the DFT code's r²SCAN. Only the shift depends on a structure that a learned potential relaxed."]}, "run_times": {"this_property": ["HSE06 single point with band energies (14 atoms, 50 k-points, bands at 4 k-points): 63 s on 16 vCPUs (Intel Xeon).", "r²SCAN single point with independent-particle optics, 2 runs (14 atoms, 81 k-points): 9 s (1 k-point for the optics, 32 empty bands) and 9.6 min (60 empty bands) on 4 vCPUs.", "Together these used 56 vCPU-minutes."]}}